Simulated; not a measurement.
{"formula": "Y4SnSe2S", "space_group": "Imma", "property": "relaxed structure and formation energy", "method": {"name": "r²SCAN+rVV10", "program": "dft"}, "notes": ["A learned potential took the relaxation's first steps, and DFT finished it. No distortion of lower symmetry was looked for, except any that an order of spins or orbitals brings, so the crystal may be unstable against one.", "The values with spin–orbit coupling rest on a further run, with no atom moved. All the others leave it out.", "The hull is built from a list of measured and predicted phases of these elements, in the same method. Most of those were relaxed by a learned potential and then loosely by DFT, which in a few left the potential's cell as it was.", "In our tests the cohesive energies of 22 transition metals missed by 0.4 eV per atom on average, and a compound carries its elements' errors in proportion.", "The states at the Fermi level are averaged over about 0.1 eV.", "A label such as Y1 counts that element's sites, in the structure's order.", "Our list of phases has no other structure of this formula, so none was compared."], "structure": {"cell": {"a": 8.217, "b": 8.244, "c": 11.648}, "sites": [["Y", "8h", 0, 0.012, 0.748], ["Y", "8i", 0.244, 0.25, 0.5053], ["Sn", "4a", 0, 0, 0], ["Se", "4b", 0, 0, 0.5], ["Se", "4c", 0.25, 0.25, 0.25], ["S", "4d", 0.25, 0.25, 0.75]], "relaxed_in": "r²SCAN+rVV10", "before_relaxation": {"source": "a calculated one from the Alexandria database", "space_group": "Imma", "cell": {"a": 8.268, "b": 8.29, "c": 11.726}, "sites": [["Y", "8h", 0, 0.0123, 0.7478], ["Y", "8i", 0.2435, 0.25, 0.5058], ["Sn", "4a", 0, 0, 0], ["Se", "4b", 0, 0, 0.5], ["Se", "4c", 0.25, 0.25, 0.25], ["S", "4d", 0.25, 0.25, 0.75]]}}, "values": {"formation_energy_eV_per_atom": -1.821, "energy_above_hull_meV_per_atom": 47, "cohesive_energy_eV_per_atom": 5.49, "band_gap_eV": 0.0, "states_at_fermi_level_per_eV_per_atom": 0.31, "unenhanced_sommerfeld_coefficient_mJ_per_K2_per_mol_of_atoms": 0.74, "density_g_per_cm3": 5.59, "volume_Å3_per_atom": 24.66, "magnetic_order": "none", "formation_energy_with_spin_orbit_eV_per_atom": -1.821, "band_gap_with_spin_orbit_eV": 0.0, "states_at_fermi_level_with_spin_orbit_per_eV_per_atom": 0.31, "dimensions_of_bonding": 3, "is_polar": false, "nearest_neighbours_Å": {"Y–S": 2.84, "Y–Se": 2.88, "Y–Sn": 2.94}, "neighbours": {"Y1": "2 S at 2.84 Å, 3 Se (1 at 2.89 and 2 at 2.98 Å) and 1 Sn at 2.94 Å", "Y2": "1 S at 2.85 Å, 3 Se (2 at 2.88 and 1 at 2.97 Å) and 2 Sn at 2.95 Å [YSSe₃, with angles of 89, 92 and 178°]", "Sn": "6 Y (2 at 2.94 and 4 at 2.95 Å) [octahedron]", "Se1": "6 Y (4 at 2.88 and 2 at 2.89 Å)", "Se2": "6 Y (2 at 2.97 and 4 at 2.98 Å)", "S": "6 Y (4 at 2.84 and 2 at 2.85 Å)"}, "shortest_distances_of_other_pairs_Å": {"Y–Y": 3.92}, "lowest_mixture_of_other_formulas": [{"formula": "Y5Se6", "space_group": "C2/m", "share_of_atoms": 0.458, "formation_energy_eV_per_atom": -2.163, "structure_is_from": "Alexandria"}, {"formula": "Y5Sn3S", "space_group": "P6_3/mcm", "share_of_atoms": 0.375, "formation_energy_eV_per_atom": -1.31, "structure_is_by_analogy": true}, {"formula": "YS", "space_group": "Fm-3m", "share_of_atoms": 0.167, "formation_energy_eV_per_atom": -2.308, "structure_is_from": "the Materials Project"}], "energy_above_that_mixture_meV_per_atom": 47}, "notes_on_the_results": {"notes": ["Through its 3 Se and 2 S, Y1 shares edges with 8 Y, and corners with 9 Y (Y–S/Se–Y 91 to 180°). Through its 3 Se and 1 S, Y2 shares edges with 5 Y, and corners with 10 Y (Y–S/Se–Y 91 to 180°). That count leaves out Sn.", "The formation energy is relative to hcp Y (ferromagnetic in r²SCAN+rVV10, unlike the real metal; the moments lower that metal by about 40 meV per Y atom), grey Sn, trigonal Se and orthorhombic S₈.", "No lower state came from starting with parallel spins."], "on_the_method": {"known_error": "On compounds with a large volume per atom in our tests, it missed measured formation enthalpies by 0.06 eV per atom and volumes by 1.7% on average. Its competing phases and elements may have used any of our builds. Put on one zero, their energies agreed within 0.13 meV per atom in nine of ten, but about one magnetic run in fifty ended in another state."}}, "run_times": {"relaxation_and_ground_state": ["The learned potential PET-MAD, first guess at the structure, which DFT may not use (16 atoms): 15 s on 4 vCPUs (AMD EPYC).", "r²SCAN+rVV10 single point (16 atoms, 3×3×3 k-mesh, spin-polarised): 48 s on 4 vCPUs (Intel Xeon).", "r²SCAN+rVV10 single point, 4 runs (16 atoms): from 8 s (108 k-points, spin-polarised, light settings) to 12 s (108 k-points, light settings) on 16 vCPUs, summing to 38 s.", "r²SCAN+rVV10 relaxation (16 atoms, 5×5×5 k-mesh, 4 steps): 13 s on 16 vCPUs (AMD EPYC).", "r²SCAN+rVV10 single point with band energies (16 atoms, 5×5×5 k-mesh, bands at 95 k-points): 14 s on 16 vCPUs (AMD EPYC).", "r²SCAN+rVV10 single point with density of states (16 atoms, 48 k-points, 384-point k-mesh for the density of states): 13 s on 16 vCPUs (Intel Xeon).", "r²SCAN+rVV10+SOC single point with density of states (16 atoms, 48 k-points, 384-point k-mesh for the density of states): 28 s on 16 vCPUs (AMD EPYC).", "Together these used 32 vCPU-minutes."]}}